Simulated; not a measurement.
{"formula": "CdTe", "space_group": "P6_422", "property": "point defect", "of": {"defect": "In on Cd's site"}, "method": {"name": "r²SCAN+rVV10 supercell at one k-point, searched from several starting structures in PBEsol, corrected for its size, and set against HSE06's band edges", "program": "VASP 6.6.1, with our DFT code for the band edges and the permittivity, and pydefect 0.10.1 for the correction"}, "notes": ["Charges from +1 to −1 were calculated, in a supercell of 54 atoms whose images lie 13.0 Å apart. There, at one mean-value k-point, away from Γ, VASP relaxed twelve defect structures with PBEsol, and then, with r²SCAN+rVV10, the best at each charge that the defect held. A relaxation stops, often at its first step in the second functional, once it is predicted to gain under 4 meV more in the first or 8 meV in the second, and that gain is counted. One that runs out of steps may have up to 50 meV left. The size correction (after Kumagai and Oba) uses a static permittivity of 17.2 to 17.9 by axis.", "Only the nearest neighbours are listed, so longer bonds may be left out.", "The remaining notes are on the crystal's structure and ground state.", "A real form can lie above another if it is made at high pressure or temperature. DFT can also misrank two forms, as r²SCAN puts rutile above anatase, and hcp Co above bcc.", "Without spin–orbit coupling, a narrow gap in r²SCAN+rVV10 of a compound of Sb, Te, Hg or Tl can be too wide as well as too narrow."], "structure": {"cell": {"a": 4.526, "c": 10.426}, "sites": [["Cd", "3c", 0.5, 0, 0], ["Te", "3d", 0.5, 0, 0.5]], "relaxed_in": "r²SCAN+rVV10", "starting_structure": "a calculated one from the Materials Project"}, "values": {"host_band_gap_eV": 0.92, "stable_charges": [1, 0], "transition_levels": [{"charges": "+1/0", "above_valence_band_eV": 0.92, "below_conduction_band_eV": 0.0, "kind": "shallow donor"}], "formation_energy_with_fermi_level_at_valence_band_top_eV": {"+1": -0.36, "0": 0.56, "-1": 1.93}, "formation_energy_with_fermi_level_in_mid_gap_eV": 0.1, "growth_for_these_energies": {"favours_the_defect": "most", "chemical_potentials_from_elements_at_0_K_eV": {"In": 0.0, "Cd": -0.01}, "in_equilibrium_with": ["solid InTe (structure by analogy)"]}}, "measured": ["Measured on CdTe (F-43m): defect level below the conduction band 0.01 eV (for In, donor, substitutional).", "Measured on CdTe (F-43m): defect level below the conduction band 14.5 meV, or 0.0145 eV (for In, donor, Cd site, Hall effect).", "Measured on CdTe (F-43m): defect level below the conduction band 14.08 meV, or 0.01408 eV (for In, donor, Cd site, photoluminescence).", "Measured on CdTe (F-43m): defect level below the conduction band 0.014 eV (for In, donor, Cd site).", "Measured on CdTe (F-43m): defect level below the conduction band 0.01 eV (for In, shallow donor)."], "ground_state": {"method": "r²SCAN+rVV10", "program": "our DFT code", "energy_above_hull_meV_per_atom": 72, "magnetic_order": "none"}, "notes_on_the_results": {"notes": ["Aligned by the mean electrostatic potential, HSE06's valence-band top lies 0.20 eV below r²SCAN+rVV10's, and its conduction-band bottom 0.10 eV above r²SCAN+rVV10's, whose gap is 0.62 eV with the supercell's settings. These values leave out spin–orbit coupling, which narrows the ground state's gap by 0.09 eV. Unless it is said below, a deep level stays put while those edges move, so its depth changes by that edge's shift.", "The level (+1/0) is shallow: no deeper state of its electron was found by a search that began in PBEsol, and a hydrogen-like model with a calculated band mass of 0.089 free-electron masses binds it by under 0.01 eV. No negative state was found to be stable in the gap (though the crossing (+1/−1) lies only 0.23 eV inside the conduction band).", "At a charge of +1, it has 4 Te at 2.85 to 2.88 Å, where Cd had 4 Te at 2.85 Å.", "At a charge of −1 it or the atoms near it can rearrange, but the best such structure that was found misses being stable by 0.45 eV where it comes nearest: it has 6 Te at 3.10 to 3.59 Å, where Cd had 4 Te at 2.85 Å, and lies 1.0 Å off the site, and one Te atom has moved 0.8 Å away from the defect's site.", "With the Fermi level less than 0.36 eV above the valence-band top its energy is below zero, so it would form until it had pushed the Fermi level back.", "The remaining notes are on the crystal's structure and ground state.", "The crystal's relaxation began in space group P3_121 with 6 atoms in the primitive cell, and ended within 0.03 Å of the higher symmetry of space group P6_422.", "The crystal lies 72 meV per atom above another structure of this formula, a measured one (COD 9008840) in space group F-43m."], "on_the_method": {"known_error": "Twenty donors' levels were 0.15 eV from measured ones on average, but the seven deeper than 0.1 eV were 0.4 off and the worst 1.4; formation energies were 0.5 eV off for Schottky and Frenkel pairs, nearly all in halides, and a like calculation of neutral oxygen vacancies was 0.8 eV off."}}, "run_times": {"this_property": ["Our DFT code, r²SCAN single point, 2 runs (6 atoms): 9 s (75 k-points) and 12 s (243 k-points) on 4 vCPUs (AMD EPYC).", "Our DFT code, r²SCAN single point with band energies, 2 runs (6 atoms, 144 k-points): 11 s (bands at 6 k-points) and 19 s (bands at 70 k-points) on 4 vCPUs (AMD EPYC).", "Our DFT code, HSE06 single point with band energies (6 atoms, 72 k-points, bands at 1 k-point): 45 s on 16 vCPUs (AMD EPYC).", "Our DFT code, r²SCAN single point with band energies (6 atoms, 144 k-points, bands at 4 k-points): 11 s on 4 vCPUs (AMD EPYC).", "Our DFT code, r²SCAN DFPT Γ-point phonons, permittivity and Born charges with their ground state (6 atoms, 144 k-points, further k-points of its own for the field's response): 56 s on 16 vCPUs (AMD EPYC).", "pydefect, finite-size charge corrections, 14 runs: 2 to 3 s each on 4 vCPUs (AMD EPYC), summing to 37 s.", "Its runs, timed or not, include those on the perfect crystal, and any on an element, but not those behind its hull of competing phases."]}}